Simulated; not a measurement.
{"formula": "C26H20N2O8", "space_group": "P-1", "property": "refractive index and optical absorption", "method": {"name": "r²SCAN+rVV10 by independent particles, moved to HSE06's gap, without excitons, local fields, phonons or spin–orbit coupling", "program": "dft", "known_error": "In our tests on three crystals of molecules or rare-gas atoms the refractive index was 6 to 9% too high, partly because their relaxed cells are denser than the measured ones."}, "notes": ["Local fields, which are strong in a molecule or a molecular ion, would lower the index most along its bonds, and can halve the birefringence, though they hardly changed a carbonate's.", "The onsets rest on HSE06's gap, which is too narrow in such crystals, and leave out excitons, which lower a real edge and so take back much of that error, or reverse it. In our two tests, that gap lay 0.3 and 0.4 eV above the measured edge of absorption.", "Coordinates of k are in the reciprocal axes of the conventional cell.", "The remaining notes are on the crystal's structure and ground state.", "In a crystal of molecules, the gap in r²SCAN+rVV10 was typically 35 to 45% narrower than by G₀W₀ in our tests."], "structure": {"cell": {"a": 4.639, "b": 6.835, "c": 16.662, "alpha": 99.22, "beta": 90.84, "gamma": 95.96}, "sites": [["C", "2i", 0.0445, 0.394, 0.2797], ["C", "2i", 0.1069, 0.9717, 0.5282], ["C", "2i", 0.1622, 0.5548, 0.7808], ["C", "2i", 0.1579, 0.3572, 0.7931], ["C", "2i", 0.1883, 0.7777, 0.5194], ["C", "2i", 0.2391, 0.1099, 0.5926], ["C", "2i", 0.2516, 0.1959, 0.0667], ["C", "2i", 0.3549, 0.7015, 0.8264], ["C", "2i", 0.3449, 0.3071, 0.8504], ["C", "2i", 0.3933, 0.7328, 0.5729], ["C", "2i", 0.4603, 0.547, 0.1046], ["C", "2i", 0.456, 0.3491, 0.1164], ["C", "2i", 0.4458, 0.0529, 0.6423], ["H", "2i", 0.0052, 0.2438, 0.758], ["H", "2i", 0.1018, 0.6625, 0.4702], ["H", "2i", 0.1308, 0.9165, 0.0394], ["H", "2i", 0.1848, 0.2618, 0.6052], ["H", "2i", 0.2333, 0.1798, 0.3136], ["H", "2i", 0.3107, 0.5831, 0.0599], ["H", "2i", 0.359, 0.8542, 0.8166], ["H", "2i", 0.3388, 0.1547, 0.8608], ["H", "2i", 0.4622, 0.5844, 0.5684], ["H", "2i", 0.4437, 0.8393, 0.3094], ["O", "2i", 0.0674, 0.2022, 0.2732], ["O", "2i", 0.0752, 0.2398, 0.0181], ["O", "2i", 0.1815, 0.5215, 0.3304], ["O", "2i", 0.2743, 0.0117, 0.0775], ["N", "2i", 0.4771, 0.1318, 0.3673]], "relaxed_in": "r²SCAN+rVV10", "starting_structure": "a measured one from the Crystallography Open Database"}, "values": {"refractive_index_at_long_wavelengths": 1.81, "electronic_permittivity": 3.28, "refractive_index_at_589_nm": 1.87, "refractive_index_at_589_nm_by_polarisation": {"at 44° from c": 1.51, "nearly perpendicular to the ac plane": 1.95, "at 45° from a": 2.1}, "birefringence_at_long_wavelengths": 0.522, "birefringence_at_589_nm": 0.596, "abbe_number": 18, "onset_of_direct_absorption_at_1_per_μm_eV": 3.95, "onset_above_band_gap_eV": 0.26, "onset_of_direct_absorption_at_10_per_μm_eV": 4.11, "direct_absorption_at_589_nm_per_μm": 0, "efficiency_of_an_ideal_solar_cell_0.5_μm_thick_by_direct_absorption_percent": 0.1}, "ground_state": {"method": "r²SCAN+rVV10", "program": "dft", "energy_above_hull_meV_per_atom": 191, "magnetic_order": "none"}, "notes_on_the_results": {"notes": ["Every transition is moved up by 0.79 eV, which makes the least direct gap 3.71 eV, as in HSE06. That is also its band gap, to within 0.02 eV.", "The transition across r²SCAN+rVV10's least direct gap, at the zone-boundary point k = (0.5, −0.5, 0.5), is forbidden or nearly so: its Kane energy 2|p|²/m is under 0.01 eV. The first transition at that point whose mean Kane energy is 1 eV or more lies 0.39 eV higher.", "Some polarisation reaches 1 per μm at 3.94 eV, and at 4.16 eV all of them do, a spread of 0.22 eV. The first polarisation lies at 40° from a and the last at 41° from c, 86° apart.", "Up to 11 eV, the mean ε₂, smoothed by 0.1 eV, has peaks of 5.5 at 5.3 eV, 1.8 at 7.3 eV and 0.85 at 8.3 eV.", "The remaining notes are on the crystal's structure and ground state.", "Its volume ends 8% smaller than in the measured structure from which it began. The calculation leaves out thermal and zero-point expansion."]}, "run_times": {"this_property": ["HSE06 single point with band energies (56 atoms, 24 k-points, bands at 4 k-points): 72 s on 32 vCPUs (Intel Xeon).", "r²SCAN+rVV10 single point with independent-particle optics (56 atoms, 40 k-points, 20-point k-mesh for the optics, 221 bands, k·p interpolation between the k-points): 34 s on 16 vCPUs (AMD EPYC).", "r²SCAN+rVV10 single point with independent-particle optics (56 atoms, 40 k-points, 1 k-point for the optics, 77 empty bands): 23 s on 16 vCPUs (AMD EPYC).", "Together these used 54 vCPU-minutes."]}}